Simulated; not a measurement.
{"formula": "Na2ZnGe2Se6", "space_group": "I4/mcm", "property": "a U for most anions' p and metals' d shells, and the gap", "method": {"name": "ACBN0, starting from the crystal as relaxed in r²SCAN+rVV10", "program": "Octopus 16.4; Quantum ESPRESSO 7.5", "run_in": "PBEsol+U by ACBN0", "as_run": ["Octopus calculated a U, less its J, for each shell below, from its own orbitals and occupations by ACBN0, self-consistently in PBEsol, without spin or spin–orbit coupling and with no atom moved."], "by_quantity": ["band gap: PBEsol with ACBN0's U's"], "in_general": "ACBN0 gives most anions' p shells and most metals' filled or filling d shells a U, from their Hartree–Fock energy, self-consistently in PBEsol without spin–orbit coupling. Its orbitals aren't orthogonalised, which can change gaps by 1 eV. A magnet starts from its ground state's order, and its orbitals' states aren't searched. On 67 crystals, four magnetic, our tests missed measured gaps by 0.5 eV on average, and by up to 2.4. Octopus calculates the U's and the bands, and Quantum ESPRESSO checks the gap with the same U's. Our own scripts read the gaps from them."}, "notes": ["Octopus calculated a U, less its J, for each shell below, from its own orbitals and occupations by ACBN0, self-consistently in PBEsol, without spin or spin–orbit coupling and with no atom moved.", "The band edges were sought on the k-mesh, and at the ground state's own edges and nearest valleys."], "structure": {"cell": {"a": 7.745, "c": 18.72}, "sites": [["Na", "8f", 0, 0, 0.1163], ["Zn", "4b", 0, 0.5, 0.25], ["Ge", "8g", 0, 0.5, 0.0857], ["Se", "8h", 0.164, 0.664, 0], ["Se", "16l", 0.1691, 0.6691, 0.3379]], "relaxed_in": "r²SCAN+rVV10", "starting_structure": "a measured one from the Crystallography Open Database"}, "values": {"band_gap_by_ACBN0_in_eV": 1.9, "mean_U_of_the_most_electronegative_anion's_p_shell_by_ACBN0_in_eV": 4.3}, "notes_on_the_results": {"notes": ["Hubbard U: Ge 3d 20.73, Zn 3d 9.43, Se1 4p 4.20 and Se2 4p 4.29 eV. No other shell gets one. A state counts towards a U by its share on that shell, so the U is smaller, often by half, where the shell's band mixes with another.", "Band gap: those U's give 1.90 eV (Quantum ESPRESSO, which checks it, gives 1.93 eV). It is indirect, and the least direct one is 2.15 eV. In plain PBEsol, on the same structure, the gap is 1.26 eV."]}, "run_times": {"this_calculation": ["Octopus, PBEsol ACBN0 self-consistent DFT+U ground state with a second run without U (22 atoms, 2×2×2 k-mesh, 64×46×64 real-space grid): 5.6 h on 32 vCPUs (Intel Xeon)."]}}